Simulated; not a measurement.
{"formula": "CsAl(SeO4)2", "space_group": "P-3", "property": "orbital make-up of the electronic states", "method": {"name": "r²SCAN, with Löwdin's projections of the states", "program": "our DFT code", "known_error": "In our tests on 61 crystals, our DFT code and VASP agreed within 0.05 eV on a centre and 1 point on a share nine times in ten, but another choice of orbitals often changes a share by 10 to 60% of itself, and typically moves a centre by 0.1 eV, or by 0.3 for an early metal's d and 0.7 for a metal's p."}, "notes": ["Our DFT code projects the states on free atoms' orbitals, made orthogonal by Löwdin's method, and our own script averages over energy, so counts and shares are approximate.", "A shell's centre is the mean energy of the middle 80% of its filled states, over all its element's atoms, and its marks are the means around their 10% and 90% points. Its count includes its share of the bonds, so a formally empty shell has one too.", "What a shell has below the lowest energy that is counted, as in the 2s bands of N, O and F, is left out, so its count can be short.", "Energies are from the valence-band top, and states are counted down to −12 eV, or −17 for Cs 5p. A shell may have gaps between its marks, so its centre is a mean and needn't be a level. Weight in a distant band can pull a mark far out, and the centre too.", "The shares of the highest filled and the lowest empty state are means over any states that are degenerate with them. Those within 0.3 eV can differ, since a flatter band nearby can outweigh that state.", "The empty d shell of Cs isn't projected on, so the other atoms' shares take in part of that weight.", "These states are calculated without spin–orbit coupling, which would split Cs 5p and Se 4p.", "The remaining notes are on the crystal's structure and ground state.", "The gap in r²SCAN is typically 20 to 30% too narrow, by our tests."], "caution": "Some of these results are doubtful; see the notes after them.", "structure": {"cell": {"a": 4.942, "c": 9.059}, "sites": [["Cs", "1a", 0, 0, 0], ["Al", "1b", 0, 0, 0.5], ["Se", "2d", "1/3", "2/3", 0.3186], ["O", "2d", "1/3", "2/3", 0.14], ["O", "6g", 0.0435, 0.3285, 0.3763]], "relaxed_in": "r²SCAN", "starting_structure": "a calculated one, made by putting other elements into a structure from the Materials Project or the Crystallography Open Database and relaxing it with the learned potential PET-OMat"}, "values": {"filled_shells": {"Cs 5p": {"electrons_per_atom": 6.0, "centre_eV": -5.12, "lower_mark_eV": -5.5, "upper_mark_eV": -4.1}, "Al 3p": {"electrons_per_atom": 0.7, "centre_eV": -5.51, "lower_mark_eV": -9.8, "upper_mark_eV": -2.1}, "Se 4p": {"electrons_per_atom": 1.4, "centre_eV": -5.39, "lower_mark_eV": -6.8, "upper_mark_eV": -2.8}, "O 2p": {"electrons_per_atom": 4.9, "centre_eV": -2.17, "lower_mark_eV": -6.4, "upper_mark_eV": -0.3}}, "shares_within_0.3_eV_of_the_valence_band_top_percent": {"O 2p": 98, "the rest": 2}, "shares_within_0.3_eV_of_the_conduction_band_bottom_percent": {"O 2p": 34, "Se 4p": 1, "Al 3p": 1, "the rest": 64}, "shares_of_the_highest_filled_state_percent": {"O 2p": 98, "the rest": 2}, "shares_of_the_lowest_empty_state_percent": {"O 2p": 31, "Se 4p": 1, "the rest": 69}}, "ground_state": {"method": "r²SCAN", "program": "our DFT code", "energy_above_hull_meV_per_atom": 0, "magnetic_order": "none"}, "notes_on_the_results": {"notes": ["The highest energy at which Cs 5p holds most of the states is −4.99 eV, with no empty range between that and the next filled states.", "The rest of the states lies in shells that aren't named, such as most elements' outer s, or in no orbital, as between the atoms. At the conduction-band bottom it is so large that the named shells are a poor description. Most metals' empty p shells aren't projected on, so their neighbours' counts and shares take in part of that weight."]}, "run_times": {"this_property": ["Our DFT code, r²SCAN single point with density of states (12 atoms, 108 k-points, 1,014-point k-mesh for the density of states): 21 s on 16 vCPUs (Intel Xeon)."]}}